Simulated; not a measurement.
{"formula": "Y5AgSe8", "space_group": "F-43m", "property": "large polarons", "method": {"name": "r²SCAN+rVV10, by Fröhlich's model and Feynman's solution of it, from the band masses, the Born charges and the vibrations at Γ, with the response to a field in r²SCAN", "program": "dft", "known_error": "In our tests on six simple semiconductors and halides, the electrons' coupling lay within 20% of the value that follows from measurements in five (listed by Devreese, arXiv:cond-mat/0004497) and was half of it in CuCl (whose measured phonon we took from memory), and holes, edges of d or f bands and compounds of Pb, Bi or Po weren't tested."}, "notes": ["Spin–orbit coupling is left out. Where an edge is made of the levels of Se, other than s levels, it can change that carrier's mass severalfold, and the other values change with the mass.", "Masses are in electron masses, at the polar phonons' energy from each band edge, and α is the Fröhlich coupling. The model leaves out short-range forces, which can trap a carrier whatever its α.", "The remaining notes are on the crystal's structure and ground state.", "r²SCAN+rVV10 puts Cu's and Ag's filled d levels too high, so such a compound's gap is typically 0.6 to 1.1 eV too narrow, and can close."], "values": {"electron_frohlich_coupling": 1.38, "electron_polaron_binding_meV": 39, "electron_polaron_mass_m_e": 0.71, "hole_frohlich_coupling": 2.35, "hole_polaron_binding_meV": 67, "hole_polaron_mass_m_e": 3.1, "mean_longitudinal_polar_phonon_meV": 27}, "structure": {"cell": {"a": 11.756}, "sites": [["Ag", "4a", 0, 0, 0], ["Y", "4c", 0.25, 0.25, 0.25], ["Y", "16e", 0.6296, 0.6296, 0.6296], ["Se", "16e", 0.3836, 0.3836, 0.3836], ["Se", "16e", 0.8691, 0.8691, 0.8691]], "relaxed_in": "r²SCAN+rVV10", "starting_structure": "a calculated one from the Alexandria database"}, "ground_state": {"method": "r²SCAN+rVV10", "program": "dft", "energy_above_hull_meV_per_atom": 64, "magnetic_order": "none"}, "notes_on_the_results": {"notes": ["ε∞ is 6.04 and ε₀ is 11.9, and 1/ε∞ − 1/ε₀, as a mean over directions, is 0.0818. The longitudinal polar modes that screen most lie between 23 and 31 meV.", "Electrons, at Γ: the conductivity mass is 0.55, and α uses ⟨√m⟩² = 0.56, over 2 bands. Summed over the polar modes, α is 1.38, and with a mean phonon of 27 meV the length √(ħ/2mω) is 15.7 Å. The polaron is bound by 38.6 meV, and its mass is 0.71.", "Holes, at Γ: the conductivity mass is 1.9, and α uses ⟨√m⟩² = 1.6, over 3 bands. Summed over the polar modes, α is 2.35, and with a mean phonon of 27 meV the length √(ħ/2mω) is 9.2 Å. The polaron is bound by 66.7 meV, and its mass is 3.1. The bands' mixing, which is left out, would make the polaron heavier. By direction and band, the masses run from about 0.29 to 5.6 or more, so one mass stands for them only roughly.", "The remaining notes are on the crystal's structure and ground state.", "Another structure of this formula, one built by analogy in space group I-4, lies 25 meV per atom below the crystal."]}, "run_times": {"this_property": ["r²SCAN+rVV10 finite-difference Γ-point phonons with their ground state (14 atoms, 4×4×4 k-mesh): 32 s on 16 vCPUs (AMD EPYC).", "r²SCAN DFPT permittivity and Born charges with their ground state (14 atoms, 4×4×4 k-mesh, further k-points of its own for the field's response): 17 s on 16 vCPUs (AMD EPYC).", "r²SCAN+rVV10 single point with band energies (14 atoms, 3×3×3 k-mesh, bands at 49 k-points): 28 s on 16 vCPUs (Intel Xeon).", "Together these used 21 vCPU-minutes."]}}